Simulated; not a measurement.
{"formula": "Sr2Rh2Ga", "space_group": "Immm", "property": "relaxed structure and formation energy", "method": {"name": "r²SCAN", "program": "dft", "known_error": "On alloys and other crystals with few anions or none in our tests, it missed measured formation enthalpies by 0.05 eV per atom and volumes by 1.5% on average. Its competing phases and elements may have used any of our builds. Put on one zero, their energies agreed within 0.13 meV per atom in nine of ten, but about one magnetic run in fifty ended in another state."}, "notes": ["A learned potential took the relaxation's first steps, and DFT finished it. No distortion of lower symmetry was looked for, except any that an order of spins or orbitals brings, so the crystal may be unstable against one.", "The hull is built from a list of measured and predicted phases of these elements, in the same method. Most of those were relaxed by a learned potential and then loosely by DFT, which in a few left the potential's cell as it was.", "In our tests the cohesive energies of 22 transition metals missed by 0.4 eV per atom on average, and a compound carries its elements' errors in proportion.", "The states at the Fermi level are averaged over about 0.1 eV.", "The formation energy is relative to fcc Sr (ferromagnetic in r²SCAN, unlike the real metal; the moments lower that metal by about 8 meV per Sr atom), fcc Rh and α-Ga."], "structure": {"cell": {"a": 4.049, "b": 6.014, "c": 9.401}, "sites": [["Sr", "4i", 0, 0, 0.3035], ["Rh", "4g", 0, 0.2448, 0], ["Ga", "2b", 0, 0.5, 0.5]], "relaxed_in": "r²SCAN", "before_relaxation": {"source": "a calculated one from the Alexandria database", "space_group": "Immm", "cell": {"a": 4.049, "b": 6.088, "c": 9.474}, "sites": [["Sr", "4i", 0, 0, 0.3014], ["Rh", "4g", 0, 0.2498, 0], ["Ga", "2b", 0, 0.5, 0.5]]}}, "values": {"formation_energy_eV_per_atom": -0.522, "energy_above_hull_meV_per_atom": 8, "cohesive_energy_eV_per_atom": 3.98, "band_gap_eV": 0.0, "states_at_fermi_level_per_eV_per_atom": 0.48, "unenhanced_sommerfeld_coefficient_mJ_per_K2_per_mol_of_atoms": 1.14, "density_g_per_cm3": 6.54, "volume_Å3_per_atom": 22.89, "magnetic_order": "none", "dimensions_of_bonding": 3, "is_polar": false, "nearest_neighbours_Å": {"Rh–Ga": 2.5, "Sr–Rh": 3.14}, "neighbours": {"Sr": "6 Rh (4 at 3.14 and 2 at 3.21 Å), 4 Ga (2 at 3.50 and 2 at 3.53 Å) and 5 Sr (1 at 3.70 and 4 at 3.76 Å)", "Rh": "2 Ga at 2.50 Å (108° apart), 2 Rh at 2.94 and 3.07 Å and 6 Sr (4 at 3.14 and 2 at 3.21 Å)", "Ga": "4 Rh at 2.50 Å and 8 Sr (4 at 3.50 and 4 at 3.53 Å)"}, "lowest_mixture_of_other_formulas": [{"formula": "SrRhGa", "space_group": "P4/nmm", "share_of_atoms": 0.6, "formation_energy_eV_per_atom": -0.699, "structure_is_from": "OQMD"}, {"formula": "SrRh2", "space_group": "Fd-3m", "share_of_atoms": 0.225, "formation_energy_eV_per_atom": -0.278, "structure_is_from": "the Materials Project"}, {"formula": "Sr5Rh2", "space_group": "C2/c", "share_of_atoms": 0.175, "formation_energy_eV_per_atom": -0.195, "structure_is_from": "Alexandria"}], "energy_above_that_mixture_meV_per_atom": -6}, "notes_on_the_results": {"notes": ["The crystal lies 8 meV per atom above another structure of this formula, one from OQMD in space group C2/c. That structure has a formation energy of −0.530 eV per atom and 23.0 Å³ per atom, and is listed with 10 atoms in its primitive cell. On its own mesh of k-points, that structure's gap is zero in r²SCAN.", "No lower state came from starting with parallel or opposed spins."]}, "run_times": {"relaxation_and_ground_state": ["The learned potential PET-MAD, first guess at the structure, which DFT may not use (5 atoms): 12 s on 4 vCPUs (AMD EPYC).", "r²SCAN single point, 9 runs: from 7 s (5 atoms, 80 k-points, spin-polarised) to 16 s (10 atoms, 144 k-points, spin-polarised, light settings) on 4 vCPUs (AMD EPYC), summing to 1.8 min.", "r²SCAN single point, 2 runs (10 atoms, 144 k-points, spin-polarised, light settings): 8 to 9 s each on 16 vCPUs (AMD EPYC).", "r²SCAN relaxation (5 atoms, 320 k-points, 6 steps): 18 s on 4 vCPUs (AMD EPYC).", "r²SCAN single point with band energies (5 atoms, 540 k-points, bands at 323 k-points): 9 s on 16 vCPUs (AMD EPYC).", "Together these used 16 vCPU-minutes."]}}